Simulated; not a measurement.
{"formula": "Rb3PbSn2Cl9", "space_group": "P-3m1", "property": "orbital make-up of the electronic states", "method": {"name": "r²SCAN+rVV10, with Löwdin's projections of the states", "program": "our DFT code", "known_error": "In our tests on 61 crystals, our DFT code and VASP agreed within 0.05 eV on a centre and 1 point on a share nine times in ten, but another choice of orbitals often changes a share by 10 to 60% of itself, and typically moves a centre by 0.1 eV, or by 0.3 for an early metal's d and 0.7 for a metal's p."}, "notes": ["Our DFT code projects the states on free atoms' orbitals, made orthogonal by Löwdin's method, and our own script averages over energy, so counts and shares are approximate.", "A shell's centre is the mean energy of the middle 80% of its filled states, over all its element's atoms, and its marks are the means around their 10% and 90% points. Its count includes its share of the bonds, so a formally empty shell has one too.", "Energies are from the valence-band top, and states are counted down to −17 eV. A shell may have gaps between its marks, so its centre is a mean and needn't be a level. Weight in a distant band can pull a mark far out, and the centre too.", "The shares of the highest filled and the lowest empty state are means over any states that are degenerate with them. Those within 0.3 eV can differ, since a flatter band nearby can outweigh that state.", "The rest of the states lies in shells that aren't named, such as most elements' outer s, or in no orbital, as between the atoms. Most metals' empty p shells aren't projected on, so their neighbours' counts and shares take in part of that weight.", "These states are calculated without spin–orbit coupling, which would split Pb 6p, Rb 4p and Sn 5p, and could mix or swap the make-up of the band edges.", "The remaining notes are on the crystal's structure and ground state.", "Without spin–orbit coupling, the gap in r²SCAN+rVV10 of a compound of Pb, Bi or Po can be far wider than the real one, as it is in PbTe and Bi₂Te₃.", "With spin–orbit coupling a gap in r²SCAN+rVV10 is usually too narrow, so it needn't be nearer the real one than the gap without."], "structure": {"cell": {"a": 7.767, "c": 9.809}, "sites": [["Rb", "1a", 0, 0, 0], ["Rb", "2d", "1/3", "2/3", 0.2811], ["Pb", "1b", 0, 0, 0.5], ["Sn", "2d", "1/3", "2/3", 0.831], ["Cl", "3e", 0.5, 0, 0], ["Cl", "6i", 0.1637, 0.8363, 0.6796]], "relaxed_in": "r²SCAN+rVV10", "starting_structure": "a calculated one from the Alexandria database"}, "values": {"filled_shells": {"Rb 4p": {"electrons_per_atom": 6.0, "centre_eV": -12.12, "lower_mark_eV": -12.2, "upper_mark_eV": -12.1}, "Pb 6s": {"electrons_per_atom": 1.9, "centre_eV": -7.93, "lower_mark_eV": -10.5, "upper_mark_eV": -2.7}, "Pb 6p": {"electrons_per_atom": 1.3, "centre_eV": null, "lower_mark_eV": null, "upper_mark_eV": -2.4}, "Sn 5s": {"electrons_per_atom": 1.9, "centre_eV": -5.83, "lower_mark_eV": -10.0, "upper_mark_eV": -1.2}, "Sn 5p": {"electrons_per_atom": 1.4, "centre_eV": null, "lower_mark_eV": null, "upper_mark_eV": -3.3}, "Cl 3p": {"electrons_per_atom": 5.6, "centre_eV": -4.09, "lower_mark_eV": -5.8, "upper_mark_eV": -3.2}}, "shares_within_0.3_eV_of_the_valence_band_top_percent": {"Cl 3p": 50, "Sn 5s": 33, "Pb 6s": 7, "Sn 5p": 4, "Pb 6p": 3, "the rest": 2}, "shares_within_0.3_eV_of_the_conduction_band_bottom_percent": {"Sn 5p": 53, "Pb 6p": 30, "Cl 3p": 3, "the rest": 14}, "shares_of_the_highest_filled_state_percent": {"Cl 3p": 56, "Sn 5s": 35, "Pb 6s": 8, "the rest": 1}, "shares_of_the_lowest_empty_state_percent": {"Sn 5p": 53, "Pb 6p": 33, "the rest": 14}}, "ground_state": {"method": "r²SCAN+rVV10", "program": "our DFT code", "energy_above_hull_meV_per_atom": 80, "magnetic_order": "none"}, "notes_on_the_results": {"notes": ["Part of Pb 6p lies far down, among the s bands, which pull its lower mark down to −16.4 eV, and can pull its centre too, which comes out at −6.91 eV, so neither is given as a value.", "Part of Sn 5p lies far down, among the s bands, which pull its lower mark down to −16.4 eV, and can pull its centre too, which comes out at −7.11 eV, so neither is given as a value.", "The highest energy at which Rb 4p holds most of the states is −12.01 eV, and the next band begins 2.35 eV above that."]}, "run_times": {"this_property": ["Our DFT code, r²SCAN+rVV10 single point with density of states (15 atoms, 48 k-points, 486-point k-mesh for the density of states): 30 s on 16 vCPUs (Intel Xeon)."]}}